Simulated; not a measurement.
{"formula": "LiFePO4", "space_group": "Pnma", "property": "the paramagnet's gap, local moment and mass enhancement, from its frontier d bands alone", "method": {"name": "DMFT on the frontier bands, starting from the crystal as relaxed in r²SCAN+U (U = 2.5 eV on Fe)", "program": "w2dynamics 1.1.5; Quantum ESPRESSO 7.5; our DFT code; TRIQS 4.0.2", "settings": {"bands": "r2scan", "kelvin": 600}, "run_in": "r²SCAN+DMFT on the frontier bands at 600 K", "in_general": "Dynamical mean-field theory, by quantum Monte Carlo without magnetic order, on only the r²SCAN d bands at the Fermi level, which must stand apart. U and J come from the constrained RPA, raised by 15% (PBEsol's by 30%) where only some d orbitals count. Only density–density terms are kept. Correlations between atoms, spin–orbit coupling and other bands, which may narrow a gap, are left out. Quantum ESPRESSO gives the bands, our DFT code U and J, w2dynamics the impurity's solution, and TRIQS the lattice sums. Our own scripts choose the bands, run the loop, fit the self-energy, and derive gaps, masses and γ."}, "values": {"paramagnet's_state_by_DMFT_on_the_frontier_bands_(insulator_semimetal_bad_metal_damped_metal_or_Fermi_liquid)": null, "paramagnet's_gap_by_DMFT_on_the_frontier_bands_in_eV": null, "gap_clear_of_the_other_bands_in_DMFT_on_the_frontier_bands": null, "mass_enhancement_by_DMFT_on_the_frontier_bands": null, "electronic_heat_capacity_coefficient_γ_by_DMFT_on_the_frontier_bands_per_formula_unit_in_mJ/(mol_K²)": null, "paramagnet's_lasting_local_moment_along_one_axis_by_DMFT_on_the_frontier_bands_in_μB": null, "instantaneous_local_moment_along_one_axis_by_DMFT_on_the_frontier_bands_in_μB": null}, "structure": {"cell": {"a": 10.317, "b": 6.009, "c": 4.688}, "sites": [["Li", "4a", 0, 0, 0], ["Fe", "4c", 0.2186, 0.25, 0.4716], ["P", "4c", 0.4063, 0.25, 0.9169], ["O", "4c", 0.044, 0.25, 0.7102], ["O", "4c", 0.4051, 0.25, 0.2419], ["O", "8d", 0.1651, 0.5462, 0.2843]], "relaxed_in": "r²SCAN+U (U = 2.5 eV on Fe)", "starting_structure": "a measured one from the Crystallography Open Database"}, "notes_on_the_results": {"notes": ["DMFT of the paramagnet at 600 K, by w2dynamics and TRIQS on Fe's d bands alone, which in Quantum ESPRESSO's r²SCAN (with PBEsol's pseudopotentials) without spin are 2.38 eV wide and hold 6 electrons in five orbitals on each Fe. The constrained RPA, by our DFT code, gives U = 6.4 and J = 0.59 eV. They aren't raised where all five orbitals count, so a like crystal in which fewer count is treated as more strongly correlated. Our DFT code gives the width as 2.63 eV, but the results rest on Quantum ESPRESSO's. Without spin, r²SCAN split the d orbitals of the high-spin salts Li₆MnCl₈, MnPS₃ and CoCl₂ about twice as far as PBEsol did.", "The loop did not settle: its occupations or self-energy were still changing after 48 iterations; the Monte Carlo's chains were in different spin states of Fe. That happens close to a Mott transition or a change of spin state, and in a lightly doped Mott insulator. The state and numbers below are only those of its last iterations, and don't count as results.", "The paramagnet is an insulator, with a gap of 4.2 eV, where the bands have a gap of 1.4 eV. That counts these bands alone. In r²SCAN the nearest others lie 3.4 eV below the Fermi level and 2.9 eV above it, which is outside the gap if it opens evenly about that level.", "The number of electrons on each Fe fluctuates by ±0.08. Electrons in each orbital, lowest level first: 1.53; 1.53; 1.08; 0.94; 0.93. The bands have 1.98, 1.99, 1.97, 0.04 and 0.02. One of the orbitals exchanges electrons with the neighbours too seldom to be sampled, and takes the free ion's self-energy (Hubbard-I).", "Its moment is 3.86 μB at any instant, as a root mean square along one axis, and 3.86 μB of that lasts rather than being screened. The states peak at roughly −5.6, −3.6, −2.2, +2.5 and +4.5 eV from the middle of the gap. The gap is found from a self-energy that is continued from imaginary frequencies, so gaps that differ by under about 0.4 eV may differ only by noise."]}, "run_times": {"this_calculation": ["Quantum ESPRESSO, r²SCAN ground state and orbital-projected bands (28 atoms): 10 min on 16 vCPUs (Intel Xeon)."]}}